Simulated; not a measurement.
{"formula": "Sc6MgHf2", "space_group": "P-6m2", "property": "relaxed structure and formation energy", "method": {"name": "r²SCAN", "program": "dft", "known_error": "On alloys and other crystals with few anions or none in our tests, it missed measured formation enthalpies by 0.05 eV per atom and volumes by 1.5% on average. Its competing phases and elements may have used any of our builds. Put on one zero, their energies agreed within 0.13 meV per atom in nine of ten, but about one magnetic run in fifty ended in another state."}, "notes": ["A learned potential took the relaxation's first steps, and DFT finished it. No distortion of lower symmetry was looked for, except any that an order of spins or orbitals brings, so the crystal may be unstable against one.", "The values with spin–orbit coupling rest on a further run, with no atom moved and the spins started along c. All the others leave it out.", "The hull is built from a list of measured and predicted phases of these elements, in the same method. Most of those were relaxed by a learned potential and then loosely by DFT, which in a few left the potential's cell as it was.", "In our tests the cohesive energies of 22 transition metals missed by 0.4 eV per atom on average, and a compound carries its elements' errors in proportion.", "The states at the Fermi level are averaged over about 0.1 eV.", "A label such as Sc1 counts that element's sites, in the structure's order.", "The formation energy is relative to hcp Sc (ferromagnetic in r²SCAN, unlike the real metal; the moments lower that metal by about 40 meV per Sc atom), hcp Mg and hcp Hf.", "Our list of phases has no other structure of this formula, so none was compared.", "r²SCAN can give a metal moments that are too large, or that the real one lacks, and can choose the wrong order."], "values": {"formation_energy_eV_per_atom": 0.047, "energy_above_hull_meV_per_atom": 58, "cohesive_energy_eV_per_atom": 4.24, "band_gap_eV": 0.0, "states_at_fermi_level_per_eV_per_atom": 0.67, "unenhanced_sommerfeld_coefficient_mJ_per_K2_per_mol_of_atoms": 1.57, "density_g_per_cm3": 4.96, "volume_Å3_per_atom": 24.24, "magnetic_order": "antiferromagnetic", "kind_of_order_is_decided_in_this_method": true, "net_moment_μB_per_formula_unit": 0.0, "formation_energy_with_spin_orbit_eV_per_atom": 0.044, "band_gap_with_spin_orbit_eV": 0.0, "states_at_fermi_level_with_spin_orbit_per_eV_per_atom": 0.67, "dimensions_of_bonding": 3, "is_polar": false, "nearest_neighbours_Å": {"Sc–Sc": 3.07, "Sc–Hf": 3.11, "Mg–Mg": 3.25}, "neighbours": {"Sc1": "3 Hf at 3.16 Å and 9 Sc (3 at 3.24 and 6 at 3.25 Å) [anticuboctahedron]", "Sc2": "7 Sc (1 at 3.07 and 6 at 3.25 Å) and 3 Hf at 3.11 Å", "Sc3": "9 Sc (3 at 3.24 and 6 at 3.25 Å) and 3 Mg at 3.31 Å [anticuboctahedron]", "Mg": "6 Mg at 3.25 Å and 6 Sc at 3.31 Å [anticuboctahedron]", "Hf": "6 Sc (3 at 3.11 and 3 at 3.16 Å) and 6 Hf at 3.25 Å [anticuboctahedron]"}, "lowest_mixture_of_other_formulas": [{"formula": "Sc", "share_of_atoms": 0.474}, {"formula": "ScHf5", "space_group": "P-62m", "share_of_atoms": 0.267, "formation_energy_eV_per_atom": -0.006, "structure_is_from": "the Materials Project"}, {"formula": "Sc4Mg3", "space_group": "I4/mmm", "share_of_atoms": 0.259, "formation_energy_eV_per_atom": -0.036, "structure_is_from": "Alexandria"}], "energy_above_that_mixture_meV_per_atom": 58}, "structure": {"cell": {"a": 3.251, "c": 23.832}, "sites": [["Sc", "2g", 0, 0, 0.2253], ["Sc", "2g", 0, 0, 0.4356], ["Sc", "2h", "1/3", "2/3", 0.1145], ["Mg", "1a", 0, 0, 0], ["Hf", "2h", "1/3", "2/3", 0.3317]], "relaxed_in": "r²SCAN", "before_relaxation": {"source": "a calculated one from the Alexandria database", "space_group": "P-6m2", "cell": {"a": 3.245, "c": 23.777}, "sites": [["Sc", "2g", 0, 0, 0.2251], ["Sc", "2g", 0, 0, 0.4357], ["Sc", "2h", "1/3", "2/3", 0.1146], ["Mg", "1a", 0, 0, 0], ["Hf", "2h", "1/3", "2/3", 0.3316]]}}, "run_times": {"relaxation_and_ground_state": ["The learned potential PET-MAD, first guess at the structure, which DFT may not use (9 atoms): 14 s on 4 vCPUs (AMD EPYC).", "r²SCAN single point, 20 runs (9 atoms): from 14 s (49 k-points, spin-polarised) to 92 s (288 k-points, spin-polarised, light settings) on 4 vCPUs, summing to 15 min.", "r²SCAN single point, 23 runs (spin-polarised): from 13 s (18 atoms, 144 k-points, light settings) to 2.5 min (36 atoms, 72 k-points, light settings) on 16 vCPUs (AMD EPYC), summing to 20 min.", "r²SCAN relaxation (9 atoms, 288 k-points, spin-polarised, 5 steps): 26 s on 16 vCPUs (AMD EPYC).", "r²SCAN single point, 4 runs (18 atoms, 144 k-points, spin-polarised, light settings): 4.2 to 5.2 min each on 16 vCPUs (AMD EPYC), summing to 19 min.", "r²SCAN single point with band energies (9 atoms, 675 k-points, bands at 144 k-points, spin-polarised): 46 s on 16 vCPUs (AMD EPYC).", "r²SCAN single point with density of states (9 atoms, 162 k-points, 1,296-point k-mesh for the density of states, spin-polarised): 22 s on 16 vCPUs (AMD EPYC).", "r²SCAN+SOC single point with density of states (9 atoms, 162 k-points, 1,296-point k-mesh for the density of states): 74 s on 16 vCPUs (AMD EPYC).", "Together these used 12 vCPU-hours."]}}